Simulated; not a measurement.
{"formula": "TeO2", "space_group": "Ima2", "property": "orbital make-up of the electronic states", "method": {"name": "r²SCAN, with Löwdin's projections of the states", "program": "our DFT code", "known_error": "In our tests on 61 crystals, our DFT code and VASP agreed within 0.05 eV on a centre and 1 point on a share nine times in ten, but another choice of orbitals often changes a share by 10 to 60% of itself, and typically moves a centre by 0.1 eV, or by 0.3 for an early metal's d and 0.7 for a metal's p."}, "notes": ["Our DFT code projects the states on free atoms' orbitals, made orthogonal by Löwdin's method, and our own script averages over energy, so counts and shares are approximate.", "A shell's centre is the mean energy of the middle 80% of its filled states, over all its element's atoms, and its marks are the means around their 10% and 90% points. Its count includes its share of the bonds, so a formally empty shell has one too.", "What a shell has below the lowest energy that is counted, as in the 2s bands of N, O and F, is left out, so its count can be short.", "Energies are from the valence-band top, and states are counted down to −12 eV, or −17 for Te 5s. A shell may have gaps between its marks, so its centre is a mean and needn't be a level. Weight in a distant band can pull a mark far out, and the centre too.", "The shares of the highest filled and the lowest empty state are means over any states that are degenerate with them. Those within 0.3 eV can differ, since a flatter band nearby can outweigh that state.", "The rest of the states lies in shells that aren't named, such as most elements' outer s, or in no orbital, as between the atoms.", "These states are calculated without spin–orbit coupling, which would split Te 5p.", "The remaining notes are on the crystal's structure and ground state.", "The gap in r²SCAN is typically 20 to 30% too narrow, by our tests.", "With spin–orbit coupling a gap in r²SCAN is usually too narrow, so it needn't be nearer the real one than the gap without."], "structure": {"cell": {"a": 6.885, "b": 13.096, "c": 4.502}, "sites": [["Te", "4b", 0.25, 0.127, 0], ["Te", "4b", 0.25, 0.6437, 0.2071], ["O", "4b", 0.25, 0.5146, 0.517], ["O", "4b", 0.25, 0.7048, 0.5908], ["O", "8c", 0.0556, 0.148, 0.7104]], "relaxed_in": "r²SCAN", "starting_structure": "a calculated one from the Alexandria database"}, "values": {"filled_shells": {"Te 5s": {"electrons_per_atom": 1.4, "centre_eV": -8.4, "lower_mark_eV": -11.9, "upper_mark_eV": -1.1}, "Te 5p": {"electrons_per_atom": 1.9, "centre_eV": -4.68, "lower_mark_eV": -7.3, "upper_mark_eV": -1.4}, "O 2p": {"electrons_per_atom": 5.0, "centre_eV": -3.06, "lower_mark_eV": -6.9, "upper_mark_eV": -1.2}}, "shares_within_0.3_eV_of_the_valence_band_top_percent": {"O 2p": 64, "Te 5s": 16, "Te 5p": 16, "the rest": 4}, "shares_within_0.3_eV_of_the_conduction_band_bottom_percent": {"Te 5p": 66, "O 2p": 16, "Te 5s": 1, "the rest": 17}, "shares_of_the_highest_filled_state_percent": {"O 2p": 65, "Te 5s": 17, "Te 5p": 14, "the rest": 4}, "shares_of_the_lowest_empty_state_percent": {"Te 5p": 70, "O 2p": 8, "Te 5s": 2, "the rest": 21}}, "ground_state": {"method": "r²SCAN", "program": "our DFT code", "energy_above_hull_meV_per_atom": 34, "magnetic_order": "none"}, "notes_on_the_results": {"notes": ["The remaining notes are on the crystal's structure and ground state.", "The crystal lies 34 meV per atom above another structure of this formula, a measured one (COD 1530871) in space group P4_32_12."]}, "run_times": {"this_property": ["Our DFT code, r²SCAN single point with density of states (12 atoms, 6×6×6 k-mesh, 13×13×13 k-mesh for the density of states): 39 s on 16 vCPUs (AMD EPYC)."]}}